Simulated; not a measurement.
{"formula": "Rb3PaF8", "space_group": "I4/mmm", "property": "effective masses", "method": {"name": "r²SCAN without spin–orbit coupling or phonons, as the bare bands' conductivity masses, averaged over each edge's carriers at 300 K", "program": "The DFT code and BoltzTraP2 26.3.1"}, "notes": ["A carrier's mass is the harmonic mean over directions.", "The distance to the next band is the least at one k-point, among the states within 0.1 eV of the edge.", "A density-of-states mass gives the effective density of states at 300 K, and can lie under the conductivity mass where a band isn't parabolic.", "Values are capped at 50 mₑ. A heavier mass is only rough, and the interpolation's noise can make it far too light.", "In reality an actinide's 5f bands are much changed by spin–orbit coupling and by correlation, which are left out, so the figures for any edge that is made of them are only a rough guide.", "Coordinates of k are in the reciprocal axes of the conventional cell.", "The remaining notes are on the crystal's structure and ground state.", "Few compounds of Pa have been made, so a missing competing phase is likelier than usual.", "Where empty 5f levels set the gap, that in r²SCAN can be far narrower than a hybrid functional's, and we haven't tested it against measurement.", "With spin–orbit coupling a gap in r²SCAN is usually too narrow, so it needn't be nearer the real one than the gap without."], "caution": "Some of these results are doubtful; see the notes after them.", "values": {"electron_mass_mₑ": "over 50", "electron_masses_by_direction_mₑ": {"in the ab plane": "over 50", "along c": "over 50"}, "electron_density_of_states_mass_mₑ": "over 50", "conduction_bottom_at": "Γ", "distance_to_the_next_conduction_band_eV": 0.0, "hole_mass_mₑ": 33, "hole_masses_by_direction_mₑ": {"in the ab plane": 24, "along c": "over 50"}, "hole_density_of_states_mass_mₑ": 26, "effective_density_of_valence_states_at_300_K_per_cm3": 3.4e+21, "valence_top_at": "zone-boundary point k = (0, 0, 1)", "distance_to_the_next_valence_band_eV": 0.0}, "structure": {"cell": {"a": 6.176, "c": 12.193}, "sites": [["Rb", "2a", 0, 0, 0], ["Rb", "4d", 0, 0.5, 0.25], ["Pa", "2b", 0, 0, 0.5], ["F", "16m", 0.2071, 0.2071, 0.3949]], "relaxed_in": "r²SCAN", "starting_structure": "a calculated one from the Alexandria database"}, "ground_state": {"method": "r²SCAN", "program": "dft", "energy_above_hull_meV_per_atom": 0, "magnetic_order": "none"}, "notes_on_the_results": {"notes": ["Electrons, whose edge lies at Γ: 290 mₑ in the ab plane and 550 along c, with a harmonic mean of 350. Their density-of-states mass, with all bands and valleys, is 68 mₑ. At the edge's own wavevector, the next band lies 0.03 eV higher. Among the states within 0.1 eV of the edge, that vertical distance falls to zero.", "Holes, whose edge lies at the zone-boundary point k = (0, 0, 1): 23.9 mₑ in the ab plane and 120 along c, with a harmonic mean of 32.7. Their density-of-states mass, with all bands and valleys, is 26.2 mₑ. At the edge's own wavevector, the next band lies 0.11 eV lower. Among the states within 0.1 eV of the edge, that vertical distance falls to zero.", "With spin–orbit coupling the conduction bottom is at the zone-boundary point k = (0.5, 0, 0.5), so the electrons' masses may differ from these.", "The interpolation failed our checks on a uniform k-mesh of 245 points, so these masses are from one of 600, with any finer points near the band edges."], "on_the_method": {"known_error": "We have no test on bands as narrow as its electrons' and holes', whose masses depend strongly on the functional, and whose real carriers often hop as small polarons."}}, "run_times": {"this_property": ["r²SCAN single point with band energies, 3 runs (12 atoms, 36 k-points): from 12 s (bands at 30 k-points) to 19 s (bands at 66 k-points) on 4 vCPUs, summing to 43 s.", "r²SCAN single point with band energies, 6 runs (12 atoms, 36 k-points): from 5 s (bands at 83 k-points) to 15 s (bands at 320 k-points) on 16 vCPUs (Intel Xeon), summing to 66 s.", "BoltzTraP2, band interpolation and Boltzmann transport, 2 runs (12 atoms, 11 bands): 7 s (72 irreducible k-points) and 9 s (275 irreducible k-points) on 4 vCPUs (AMD EPYC).", "Together these used 22 vCPU-minutes."]}}